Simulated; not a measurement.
{"material": "amorphous SiO₂/largely crystalline HfO₂ with an oxide layer of 75% V and 25% W", "family": "dipole layers between amorphous silica and largely crystalline hafnia", "design": {"dopant": "W", "codopant": "V", "share": 75}, "added_cations_1e14_per_cm2": {"V": 5.44, "W": 1.81}, "method": "Learned potentials made this structure. NEP89 quenched the two films, and PET-MAD relaxed them, and then, with every mass set to 25 u, melted the middle of the stack at 5000 K, held it at 3200 K for 4.5 ps, cooled it to 1400 K in 9 ps and then to 100 K, and relaxed it. r²SCAN at 500 eV (PAW, Γ point, dipole correction) then relaxed it for up to 12 steps, towards 0.12 eV/Å. Atoms tagged 0 stayed where the potentials put them, and those tagged 2 moved as one body. The undoped stacks' and crystalline oxides' values were calculated beforehand in the DFT code, with the same PAW files. A threshold shift is the vacuum step of a blank, which is the same stack with a layer of HfO₂, less this stack's.", "check_against_measurements": "This method missed its check: for six elements, differences between mean shifts were 0.32 V off, where 0.25 was allowed and predicting no change gives 0.44. That supports a large change's direction, and not its size. The other quantities are unchecked. No measured shift was compared for V. No measured shift was compared for W.", "limits": "There is no silicon channel, gate metal or fixed charge, and the layer was put at the interface by hand. The potentials have no explicit long-range electrostatics. PET-MAD's energies favour large dipoles more than r²SCAN's do, so it probably exaggerates differences between layers. The slab's free faces can set its gap. The melt's height is fixed by an assumed volume for each oxide, which the added thickness mostly repeats.", "note": "This is one small glass. Its step scatters from glass to glass by 0.6 to 1.2 V, depending on the layer, so only the mean of many is a prediction. A state's shares are as the DFT code divides it among the atoms, and another division would give other shares.", "zero_of_the_shifts": "The blank only adds HfO₂ to HfO₂, which should shift nothing, yet its vacuum step lies 0.26 ± 0.05 V from that of the stack with no layer, for an unknown cause. So the zero of these shifts is unsure by about that much, and those from the blank were mostly more negative than the measured ones. This layer's mean shift is negative from the blank and positive from the stack with no layer, so the calculation doesn't show which way it moves a threshold.", "threshold_shift_of_all_cells_V": {"mean": -0.19, "standard_error": 0.072, "cells": 119, "mean_from_the_stack_with_no_layer": 0.081}, "r2SCAN": {"vacuum_step_hafnia_less_silica_eV": -2.076, "slab_gap_eV": 2.343, "highest_filled_state_shares": {"O": 0.96, "Si": 0.04, "Hf": 0.0, "V": 0.0, "W": 0.0}, "lowest_empty_state_shares": {"O": 0.24, "Si": 0.0, "Hf": 0.03, "V": 0.72, "W": 0.0}, "threshold_shift_V": 0.687, "largest_force_left_eV_per_angstrom": 0.116, "dopants": {"V": {"effective_coordination_number": 3.93, "oxygen_bond_angstrom": 1.735, "share_of_its_oxygens_on_Si": 0.21, "share_of_its_oxygens_on_Hf": 0.5}, "W": {"effective_coordination_number": 4.42, "oxygen_bond_angstrom": 1.839, "share_of_its_oxygens_on_Si": 0.1, "share_of_its_oxygens_on_Hf": 0.5}}, "Si_O_Si_bridges": 45, "oxygens_on_one_Si": 6, "O_O_bonds": 0}, "structure_from_the_learned_potentials": {"cell_angstrom": [10.5, 10.5, 30.0], "elements": "O O O Si O O Si Si O O O O O O Si O O Si Si O O O Si O O Si Si Si Si O O O Si Si O O O O O O O O O Si O Si O O O O O O Si Si Si O Si O Si O Si O O Si O Si Si O O O O O O O Hf O O O Hf O O O Hf O O O O Hf Hf Hf O Hf Hf Hf O Hf Hf O Hf O Hf Hf O O O Hf Hf O O O O O Hf O O O Hf O O O Hf Hf O Hf O Hf Hf O O O O O O O O O Hf O O O O O O O O O V V V V O O V O O O O W O O O O O O O O O W V O O O O", "tags": "00101011101100111000011000001111010101111000110011001100011111110000110021212221121112122211212111211121221221111212221222212111111222112222121211111111111111111111111111111", "positions_angstrom": [[1.993, 1.491, 8.856], [4.124, 2.274, 7.459], [1.022, 3.476, 19.408], [9.264, 4.665, 5.934], [7.878, 2.562, 11.781], [5.684, 2.677, 5.427], [6.229, 10.199, 8.882], [3.508, 3.863, 11.313], [6.56, 0.994, 9.89], [8.797, 4.752, 7.489], [6.631, 8.115, 12.576], [0.792, 5.812, 9.744], [2.145, 7.383, 7.919], [10.11, 0.345, 8.611], [6.219, 5.136, 10.598], [7.932, 0.088, 12.133], [3.4, 3.495, 9.747], [0.971, 0.713, 7.848], [4.201, 2.12, 5.853], [4.209, 0.537, 5.491], [8.827, 8.846, 5.944], [3.324, 2.567, 12.251], [10.23, 9.734, 10.001], [0.707, 1.694, 6.565], [6.186, 9.282, 5.923], [2.077, 8.446, 6.686], [9.853, 7.606, 6.254], [4.667, 9.713, 6.311], [4.187, 1.492, 13.08], [10.352, 0.332, 11.223], [7.658, 5.064, 11.356], [6.551, 4.553, 9.108], [0.854, 7.152, 8.883], [7.27, 7.136, 13.712], [7.365, 2.613, 7.558], [5.046, 4.376, 11.412], [4.688, 10.034, 7.9], [9.97, 9.156, 13.158], [8.738, 6.91, 13.098], [0.905, 8.633, 9.691], [4.451, 1.815, 14.648], [10.065, 7.369, 7.88], [2.804, 2.816, 5.28], [7.881, 3.848, 8.476], [0.605, 10.462, 15.621], [8.706, 3.828, 11.195], [1.689, 9.894, 7.291], [1.978, 3.761, 7.557], [10.171, 4.321, 11.709], [5.752, 6.654, 10.489], [3.549, 8.567, 6.01], [7.71, 10.076, 7.947], [9.496, 0.129, 12.639], [0.821, 5.441, 11.347], [2.926, 2.761, 8.426], [8.186, 3.61, 5.261], [1.425, 3.113, 6.171], [6.034, 9.076, 10.035], [6.979, 1.224, 11.49], [9.234, 8.542, 10.761], [5.68, 8.063, 11.249], [6.724, 5.381, 17.421], [5.598, 1.257, 12.326], [9.725, 7.859, 12.214], [9.304, 6.249, 5.518], [7.235, 2.443, 5.936], [7.643, 9.903, 6.337], [7.726, 0.898, 5.645], [8.9, 3.425, 9.639], [2.309, 4.904, 11.688], [0.268, 4.088, 5.601], [0.856, 7.983, 5.702], [8.258, 4.913, 24.686], [1.629, 6.072, 19.116], [1.714, 3.161, 24.31], [2.442, 7.574, 17.246], [8.256, 1.414, 24.682], [0.243, 10.162, 22.925], [9.629, 8.411, 23.212], [9.358, 4.814, 21.068], [6.605, 10.233, 19.104], [0.241, 3.163, 22.923], [5.447, 8.537, 19.313], [1.572, 1.321, 20.55], [6.838, 5.049, 20.302], [2.966, 10.168, 22.727], [4.097, 8.398, 21.046], [1.715, 10.162, 24.312], [1.715, 6.66, 24.306], [6.966, 6.661, 24.314], [2.567, 1.965, 16.647], [2.733, 3.115, 20.669], [4.381, 8.413, 23.209], [2.698, 10.114, 20.575], [3.009, 8.414, 24.678], [7.942, 10.2, 20.633], [8.063, 6.698, 20.595], [9.744, 6.509, 19.406], [6.962, 3.161, 24.311], [4.515, 6.611, 19.194], [7.925, 3.206, 20.501], [7.919, 3.577, 16.951], [0.566, 1.412, 24.739], [4.04, 3.1, 19.171], [3.009, 4.911, 24.677], [9.629, 1.412, 23.211], [10.465, 1.513, 19.246], [5.818, 8.415, 24.739], [5.491, 3.16, 22.921], [4.057, 1.424, 21.083], [6.79, 1.526, 20.831], [4.088, 10.169, 19.194], [5.347, 1.372, 19.357], [2.968, 6.663, 22.723], [9.595, 3.239, 15.62], [5.494, 6.663, 22.924], [4.376, 1.411, 23.211], [0.568, 4.914, 24.736], [0.183, 1.608, 17.266], [8.217, 10.162, 22.728], [6.964, 10.162, 24.311], [9.627, 4.912, 23.211], [8.259, 8.412, 24.684], [5.305, 4.739, 18.825], [0.568, 8.409, 24.737], [2.981, 6.639, 20.597], [10.487, 8.492, 19.183], [6.829, 8.371, 20.888], [4.259, 4.318, 14.141], [9.318, 1.514, 21.03], [4.477, 6.423, 15.738], [8.216, 6.662, 22.728], [0.243, 6.661, 22.917], [5.817, 4.912, 24.736], [4.019, 4.858, 21.026], [1.492, 5.038, 21.294], [4.38, 4.911, 23.207], [5.815, 1.411, 24.737], [2.962, 3.157, 22.724], [3.008, 1.413, 24.687], [9.379, 8.461, 20.996], [8.213, 3.165, 22.727], [1.605, 8.374, 20.443], [5.495, 10.163, 22.918], [4.492, 4.039, 16.815], [9.49, 8.016, 17.318], [0.486, 5.073, 19.916], [3.724, 8.982, 13.456], [9.665, 1.581, 15.671], [4.196, 2.369, 16.293], [5.108, 1.384, 17.244], [4.192, 8.302, 11.877], [5.362, 4.912, 15.091], [5.104, 8.488, 17.286], [2.638, 8.108, 14.416], [9.046, 3.027, 18.838], [9.044, 5.426, 16.752], [8.106, 6.916, 17.006], [3.266, 0.142, 13.1], [3.034, 9.923, 16.346], [6.351, 5.841, 13.893], [8.184, 1.41, 16.406], [9.385, 10.213, 19.191], [4.968, 8.997, 14.514], [7.502, 7.534, 15.365], [7.33, 7.454, 18.659], [6.587, 3.039, 18.702], [3.727, 8.021, 16.2], [1.682, 0.329, 16.806], [1.324, 10.147, 18.512], [9.647, 1.169, 13.861], [6.603, 3.652, 15.452], [0.509, 6.867, 12.055]]}, "structure_after_r2SCAN": {"cell_angstrom": [10.5, 10.5, 30.0], "elements": "O O O Si O O Si Si O O O O O O Si O O Si Si O O O Si O O Si Si Si Si O O O Si Si O O O O O O O O O Si O Si O O O O O O Si Si Si O Si O Si O Si O O Si O Si Si O O O O O O O Hf O O O Hf O O O Hf O O O O Hf Hf Hf O Hf Hf Hf O Hf Hf O Hf O Hf Hf O O O Hf Hf O O O O O Hf O O O Hf O O O Hf Hf O Hf O Hf Hf O O O O O O O O O Hf O O O O O O O O O V V V V O O V O O O O W O O O O O O O O O W V O O O O", "tags": "00101011101100111000011000001111010101111000110011001100011111110000110021212221121112122211212111211121221221111212221222212111111222112222121211111111111111111111111111111", "positions_angstrom": [[1.993, 1.491, 8.856], [4.124, 2.274, 7.459], [0.875, 3.762, 19.0], [9.264, 4.665, 5.934], [7.756, 2.622, 11.731], [5.684, 2.677, 5.427], [6.215, 10.243, 8.811], [3.464, 3.968, 11.242], [6.521, 1.072, 9.755], [8.797, 4.752, 7.489], [6.501, 8.171, 12.401], [0.732, 5.816, 9.739], [2.145, 7.383, 7.919], [10.11, 0.345, 8.611], [6.182, 5.163, 10.526], [7.871, 0.119, 11.948], [3.405, 3.587, 9.684], [0.971, 0.713, 7.848], [4.201, 2.12, 5.853], [4.209, 0.537, 5.491], [8.827, 8.846, 5.944], [3.231, 2.639, 12.102], [10.236, 9.731, 9.954], [0.707, 1.694, 6.565], [6.186, 9.282, 5.923], [2.077, 8.446, 6.686], [9.853, 7.606, 6.254], [4.667, 9.713, 6.311], [4.08, 1.49, 12.817], [10.367, 0.32, 11.177], [7.614, 5.115, 11.294], [6.525, 4.519, 9.075], [0.854, 7.152, 8.883], [7.149, 7.197, 13.505], [7.365, 2.613, 7.558], [5.0, 4.47, 11.388], [4.688, 10.034, 7.9], [9.821, 9.194, 13.105], [8.625, 6.934, 12.945], [0.92, 8.63, 9.695], [4.378, 1.781, 14.37], [10.065, 7.369, 7.88], [2.804, 2.816, 5.28], [7.881, 3.848, 8.476], [0.474, 10.691, 15.326], [8.652, 3.866, 11.186], [1.689, 9.894, 7.291], [1.978, 3.761, 7.557], [10.112, 4.361, 11.727], [5.724, 6.674, 10.309], [3.549, 8.567, 6.01], [7.71, 10.076, 7.947], [9.408, 0.156, 12.51], [0.757, 5.478, 11.342], [2.926, 2.761, 8.426], [8.186, 3.61, 5.261], [1.425, 3.113, 6.171], [6.036, 9.13, 9.954], [6.914, 1.271, 11.349], [9.204, 8.568, 10.675], [5.591, 8.075, 11.061], [6.612, 5.625, 17.053], [5.492, 1.228, 12.104], [9.652, 7.896, 12.139], [9.304, 6.249, 5.518], [7.235, 2.443, 5.936], [7.643, 9.903, 6.337], [7.726, 0.898, 5.645], [8.898, 3.44, 9.645], [2.266, 4.988, 11.655], [0.268, 4.088, 5.601], [0.856, 7.983, 5.702], [8.069, 5.208, 24.264], [1.465, 6.338, 18.702], [1.525, 3.456, 23.888], [2.3, 7.896, 16.972], [8.067, 1.709, 24.26], [0.053, 10.457, 22.503], [9.44, 8.706, 22.789], [9.205, 5.093, 20.658], [6.469, 10.514, 18.7], [0.051, 3.458, 22.501], [5.297, 8.825, 18.896], [1.406, 1.608, 20.148], [6.687, 5.332, 19.939], [2.776, 10.463, 22.305], [3.923, 8.694, 20.626], [1.525, 10.456, 23.89], [1.526, 6.955, 23.884], [6.776, 6.956, 23.892], [2.523, 2.207, 16.235], [2.555, 3.392, 20.26], [4.192, 8.708, 22.786], [2.542, 10.396, 20.139], [2.82, 8.708, 24.256], [7.799, 10.471, 20.207], [7.894, 6.985, 20.188], [9.582, 6.783, 18.995], [6.772, 3.456, 23.889], [4.366, 6.896, 18.803], [7.757, 3.483, 20.114], [7.796, 3.818, 16.617], [0.377, 1.707, 24.316], [3.886, 3.354, 18.813], [2.82, 5.206, 24.254], [9.439, 1.706, 22.789], [10.321, 1.808, 18.847], [5.628, 8.71, 24.316], [5.301, 3.455, 22.498], [3.878, 1.689, 20.682], [6.636, 1.788, 20.463], [3.951, 10.453, 18.777], [5.206, 1.65, 18.995], [2.778, 6.958, 22.3], [9.376, 3.474, 15.218], [5.304, 6.958, 22.502], [4.187, 1.706, 22.789], [0.378, 5.209, 24.314], [0.144, 1.958, 16.887], [8.027, 10.457, 22.305], [6.775, 10.457, 23.888], [9.437, 5.207, 22.789], [8.07, 8.706, 24.262], [5.131, 5.007, 18.482], [0.379, 8.704, 24.315], [2.811, 6.939, 20.168], [10.357, 8.774, 18.758], [6.666, 8.658, 20.486], [4.046, 4.344, 14.037], [9.16, 1.808, 20.615], [4.266, 6.611, 15.422], [8.026, 6.957, 22.306], [0.054, 6.956, 22.494], [5.627, 5.206, 24.313], [3.852, 5.145, 20.599], [1.308, 5.334, 20.894], [4.19, 5.206, 22.784], [5.626, 1.706, 24.315], [2.773, 3.452, 22.301], [2.818, 1.708, 24.264], [9.22, 8.75, 20.568], [8.023, 3.46, 22.304], [1.447, 8.644, 20.036], [5.306, 10.458, 22.496], [4.351, 4.322, 16.578], [9.389, 8.274, 16.921], [0.318, 5.353, 19.511], [3.519, 9.041, 13.102], [9.542, 1.82, 15.385], [4.153, 2.626, 15.895], [5.021, 1.668, 16.898], [4.062, 8.271, 11.602], [5.172, 5.051, 14.905], [4.984, 8.723, 16.882], [2.428, 8.231, 14.117], [8.904, 3.327, 18.445], [8.942, 5.65, 16.392], [8.012, 7.138, 16.679], [3.09, 0.191, 12.718], [2.931, 10.164, 15.95], [6.238, 5.901, 13.724], [8.107, 1.629, 16.198], [9.266, 10.503, 18.77], [4.757, 9.133, 14.163], [7.338, 7.755, 15.085], [7.193, 7.722, 18.284], [6.436, 3.315, 18.379], [3.566, 8.235, 15.857], [1.612, 0.59, 16.437], [1.227, 10.426, 18.137], [9.494, 1.296, 13.642], [6.327, 3.696, 15.254], [0.449, 6.913, 12.038]]}, "run_times": ["melt and quench of 2 cells with the learned potential PET-MAD, 64 runs (173 atoms): 3,516 to 6,441 s each on 4 vCPUs (AMD EPYC).", "r²SCAN relaxation, 128 runs (173 atoms): 107 to 1,546 s each on 16 vCPUs (AMD EPYC, Intel Xeon).", "HSE06 single point, 4 runs (173 atoms): 647 to 3,188 s each on 16 vCPUs (AMD EPYC, Intel Xeon)."]}